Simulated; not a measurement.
{"formula": "Ca2Pt5InAl2", "space_group": "P4/mbm", "property": "optical response and colour of a metal", "method": {"name": "r²SCAN", "program": "dft", "known_error": "In our tests on 21 metals, its reflectance near 633 nm missed the measured one by 4 percentage points in the median, but by 19 to 28 in copper, TiN and AuAl₂, and in an earlier test by 38 in VN."}, "notes": ["The spectrum is that of independent particles, without local fields or spin–orbit coupling. The free electrons' damping isn't calculated, but taken as 0.1 eV. The transitions between bands are smeared by 0.1 eV, and their lifetimes, which would smooth peaks and dips, are left out.", "A reflectance is a flat surface's at normal incidence, and the colour is that of its mirror reflection in daylight. They and ε are means over polarisations. The film is free-standing and has that mean ε, and the sunlight is AM1.5G. The sphere is far smaller than the wavelength, and a value for a range is a mean over photon energy.", "The lowest plasmon is taken as the first energy at which ε₁ rises through zero with an ε₂ under 2, or under 5 if that zero is sharp. The strongest peak of energy loss can lie far higher. Over 8 eV ε₁ often grazes zero, so the plasmon can be many eV wide, and another zero could have counted. Its energy hasn't been tested against measurement."], "values": {"unscreened_plasma_energy_of_free_electrons_eV": 5.0, "least_unscreened_plasma_energy_over_polarisations_eV": 4.01, "polarisation_of_plasmon_and_onset": "along c", "lowest_plasmon_eV": 15.7, "interband_onset_eV": null, "reflectance_percent": {"450 nm": 59, "550 nm": 66, "633 nm": 69, "650 nm": 70}, "permittivity_at_633_nm": {"ε1": -12, "ε2": 16}, "interband_ε2": {"0.5 eV": 74, "0.75 eV": 49, "1 eV": 40, "1.25 eV": 29, "1.5 eV": 24, "2 eV": 15, "3 eV": 5.8, "5 eV": 6.0}, "plasmonic_quality_−ε1/ε2_at_633_nm": 0.77, "colour_CIELAB": {"L*": 85, "a*": -2, "b*": 7, "C*": 7}, "sunlight_absorbed_by_an_opaque_piece_percent": 31, "daylight_through_a_10_nm_film_percent": 30, "width_of_hyperbolic_range_eV": 0.0, "absorption_of_a_small_sphere_in_water_um2_per_um3": {"400 to 700 nm": 26, "700 to 1350 nm": 3.7}, "mean_interband_ε2_from_800_to_2500_nm": 41}, "structure": {"cell": {"a": 9.894, "c": 3.654}, "sites": [["Ca", "4g", 0.1766, 0.6766, 0], ["Pt", "2c", 0, 0.5, 0.5], ["Pt", "8j", 0.0665, 0.2115, 0.5], ["In", "2a", 0, 0, 0], ["Al", "4g", 0.3783, 0.8783, 0]], "relaxed_in": "r²SCAN", "starting_structure": "a calculated one from the Alexandria database"}, "ground_state": {"method": "r²SCAN", "program": "dft", "energy_above_hull_meV_per_atom": 95, "magnetic_order": "none"}, "notes_on_the_results": {"notes": ["The free electrons' plasma energy is 5.00 eV (4.0 across c and 6.5 along c). The plasmon is given for light polarised along c, where the crystal conducts best. That polarisation's ε₁ first rises through zero at 3.97 eV, but with an ε₂ of 4.0 that is too damped to count as a plasmon. With such a loss a zero counts only if its width is under a fifth of its energy, and this one's width is 1.73 eV. The lowest zero that is sharp, or has little loss, is the plasmon at 15.70 eV.", "Up to 8 eV, the mean ε₂ of the transitions between bands has a local peak of 7.2 at 5.4 eV. For light polarised along c, the ε₂ of the transitions between bands is already over 1 at 0.3 eV, the lowest energy that is looked at, so no onset is given. A clear window, in which it stays under 1 just above the plasmon, is looked for only where the plasmon lies under 5 eV.", "At 633 nm, depending on the polarisation, it reflects 68% across c and 70% along c, a contrast of 2 points.", "Between 0.5 and 5 eV, a small sphere of it in water absorbs with its most prominent peak at 3.36 eV, where its cross-section for each volume is 62 μm² per μm³ and ε is −2.8 + 4.1i for the polarisation that absorbs most. The sphere's plasmon needs ε₁ near −3.5 and a small ε₂.", "From 5.64 eV to 6.37 eV, ε₁ is negative for one polarisation and positive for another, and that is the widest of several such stretches. But to count as hyperbolic it has to be larger in size than ε₂ in both, and no such range is 0.05 eV wide. Within that stretch it comes nearest at 6.20 eV, where ε is −0.57 + 6.0i across c and 0.42 + 6.3i along c."]}, "run_times": {"this_property": ["r²SCAN single point with independent-particle optics (20 atoms, 192 k-points, 96-point k-mesh for the optics, 309 bands, k·p interpolation between the k-points): 8.8 min on 4 vCPUs (Intel Xeon)."]}}